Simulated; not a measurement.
{"material": "amorphous SiO₂/largely crystalline HfO₂ with an oxide layer of 50% La and 50% Pa", "family": "dipole layers between amorphous silica and largely crystalline hafnia", "design": {"dopant": "La", "codopant": "Pa", "share": 50}, "added_cations_1e14_per_cm2": {"La": 3.63, "Pa": 3.63}, "method": "Learned potentials made this structure. NEP89 quenched the two films, and PET-MAD relaxed them, and then, with every mass set to 25 u, melted the middle of the stack at 5000 K, held it at 3200 K for 4.5 ps, cooled it to 1400 K in 9 ps and then to 100 K, and relaxed it. r²SCAN at 500 eV (PAW, Γ point, dipole correction) then relaxed it for up to 12 steps, towards 0.12 eV/Å. Atoms tagged 0 stayed where the potentials put them, and those tagged 2 moved as one body. The undoped stacks' and crystalline oxides' values were calculated beforehand in the DFT code, with the same PAW files. A threshold shift is the vacuum step of a blank, which is the same stack with a layer of HfO₂, less this stack's.", "check_against_measurements": "This method missed its check: for six elements, differences between mean shifts were 0.32 V off, where 0.25 was allowed and predicting no change gives 0.44. That supports a large change's direction, and not its size. The other quantities are unchecked. No measured shift was compared for Pa.", "limits": "There is no silicon channel, gate metal or fixed charge, and the layer was put at the interface by hand. The potentials have no explicit long-range electrostatics. PET-MAD's energies favour large dipoles more than r²SCAN's do, so it probably exaggerates differences between layers. The slab's free faces can set its gap. The melt's height is fixed by an assumed volume for each oxide, which the added thickness mostly repeats.", "note": "This is one small glass. Its step scatters from glass to glass by 0.6 to 1.2 V, depending on the layer, so only the mean of many is a prediction. A state's shares are as the DFT code divides it among the atoms, and another division would give other shares.", "zero_of_the_shifts": "The blank only adds HfO₂ to HfO₂, which should shift nothing, yet its vacuum step lies 0.26 ± 0.05 V from that of the stack with no layer, for an unknown cause. So the zero of these shifts is unsure by about that much, and those from the blank were mostly more negative than the measured ones.", "threshold_shift_of_all_cells_V": {"mean": -0.387, "standard_error": 0.07, "cells": 128, "mean_from_the_stack_with_no_layer": -0.122}, "r2SCAN": {"vacuum_step_hafnia_less_silica_eV": -1.877, "slab_gap_eV": 2.895, "highest_filled_state_shares": {"Si": 0.0, "O": 0.85, "Hf": 0.01, "Pa": 0.11, "La": 0.03}, "lowest_empty_state_shares": {"Si": 0.0, "O": 0.14, "Hf": 0.05, "Pa": 0.81, "La": 0.0}, "threshold_shift_V": 0.276, "largest_force_left_eV_per_angstrom": 0.393, "dopants": {"La": {"effective_coordination_number": 5.73, "oxygen_bond_angstrom": 2.433, "share_of_its_oxygens_on_Si": 0.29, "share_of_its_oxygens_on_Hf": 0.41}, "Pa": {"effective_coordination_number": 5.09, "oxygen_bond_angstrom": 2.164, "share_of_its_oxygens_on_Si": 0.09, "share_of_its_oxygens_on_Hf": 0.7}}, "Si_O_Si_bridges": 44, "oxygens_on_one_Si": 7, "O_O_bonds": 0}, "structure_from_the_learned_potentials": {"cell_angstrom": [10.5, 10.5, 30.0], "elements": "Si Si Si Si O Si O O O O O O O O Si O Si O O O O Si Si O Si O Si Si O Si O Si O O Si O O Si Si O Si O O O Si O Si O O O O O O O O Si O O O Si O O O O O O Si O O O Si O O O O Hf Hf Hf O O Hf O Hf O Hf O O Hf O O Hf Hf O O Hf Hf O O Hf Hf O O O O Hf O O Hf O Hf O O Hf O O O O O O O Hf O O O O Hf Hf O O O O O Hf Hf O O O O O O O O Hf Hf Pa La O O O O O O O Pa La La O Pa O O O O O Pa O O La O", "tags": "101101010100101010011001100100000010100100011100110111110010110101011110122222222111122111122121111111221112212121212212111211212211122212122222111111111111111111111111", "positions_angstrom": [[6.286, 0.432, 12.903], [0.029, 0.477, 6.442], [3.798, 3.512, 12.497], [1.514, 1.008, 10.145], [0.359, 4.674, 5.802], [8.146, 2.504, 11.579], [9.82, 3.483, 7.824], [9.153, 1.21, 11.758], [0.684, 6.24, 8.012], [7.379, 9.839, 12.41], [0.181, 1.954, 5.79], [3.672, 9.9, 8.094], [10.393, 7.443, 10.287], [10.15, 7.222, 5.813], [4.224, 4.087, 9.647], [7.643, 7.976, 5.891], [10.322, 6.11, 9.382], [6.54, 6.491, 7.689], [8.519, 3.264, 5.522], [6.394, 10.206, 8.0], [1.136, 7.313, 12.773], [5.299, 6.483, 8.701], [2.772, 0.63, 7.492], [7.759, 9.645, 17.039], [8.766, 10.119, 11.65], [7.267, 3.893, 7.744], [9.726, 9.904, 8.962], [1.496, 3.923, 10.698], [4.418, 3.445, 8.193], [9.18, 8.419, 6.318], [9.658, 9.838, 5.642], [4.358, 3.107, 6.623], [4.987, 6.878, 5.611], [2.139, 1.494, 8.72], [8.902, 5.115, 13.37], [1.559, 10.446, 6.65], [3.682, 2.075, 13.218], [0.732, 6.16, 6.382], [6.57, 6.749, 6.101], [5.158, 8.032, 9.257], [3.713, 6.039, 6.273], [9.44, 8.628, 7.937], [3.912, 6.239, 7.877], [4.478, 3.263, 11.023], [5.173, 9.435, 8.461], [2.293, 7.772, 15.127], [8.556, 4.02, 8.699], [9.779, 0.637, 7.886], [9.719, 7.913, 14.811], [9.19, 6.338, 12.321], [2.232, 6.563, 5.88], [0.881, 2.429, 10.622], [5.251, 5.36, 9.84], [9.856, 9.053, 12.225], [8.219, 3.11, 10.047], [10.285, 7.473, 11.936], [7.074, 5.351, 5.451], [8.817, 5.601, 9.022], [8.551, 3.703, 12.573], [9.993, 3.36, 6.213], [0.319, 4.954, 10.43], [2.544, 0.548, 11.296], [3.708, 4.437, 5.925], [0.584, 10.212, 9.842], [3.584, 1.677, 6.534], [2.228, 4.042, 12.165], [7.146, 3.866, 6.119], [2.634, 4.38, 9.649], [4.838, 10.45, 12.333], [8.561, 9.846, 10.063], [3.374, 0.55, 12.698], [5.812, 2.971, 5.889], [2.156, 8.383, 19.134], [0.736, 6.727, 24.496], [7.74, 6.727, 24.489], [4.24, 0.108, 23.019], [5.989, 2.772, 24.119], [7.739, 0.11, 23.02], [5.989, 4.243, 22.727], [9.491, 6.772, 22.534], [9.488, 2.772, 24.126], [2.468, 3.054, 18.634], [4.009, 9.612, 18.965], [0.785, 2.965, 20.535], [0.708, 9.867, 18.385], [5.99, 6.771, 22.534], [9.49, 4.243, 22.735], [4.311, 4.133, 19.016], [7.049, 7.733, 18.599], [4.245, 5.574, 20.915], [7.91, 9.531, 19.131], [7.74, 5.358, 23.016], [7.735, 3.92, 24.547], [0.749, 6.035, 20.73], [0.739, 5.36, 23.022], [7.565, 4.48, 18.855], [1.218, 0.646, 16.616], [5.765, 5.535, 18.849], [2.444, 7.16, 17.085], [2.402, 1.756, 20.429], [4.413, 8.121, 20.338], [4.162, 2.803, 20.555], [2.486, 1.523, 22.537], [2.488, 9.496, 22.735], [9.637, 1.633, 20.432], [0.784, 0.361, 20.862], [4.216, 8.322, 17.425], [0.737, 0.11, 23.022], [5.991, 1.52, 22.536], [6.109, 6.997, 20.305], [2.485, 6.774, 22.538], [7.641, 4.693, 16.937], [4.239, 5.359, 23.018], [7.683, 5.62, 20.817], [4.241, 6.725, 24.492], [2.621, 10.361, 13.928], [9.488, 9.494, 22.73], [4.24, 3.918, 24.545], [4.126, 0.308, 20.866], [5.99, 9.492, 22.73], [5.837, 1.446, 20.428], [4.436, 0.37, 17.063], [8.929, 3.278, 19.664], [0.738, 1.478, 24.497], [9.282, 5.803, 18.786], [9.308, 6.986, 20.449], [2.489, 2.772, 24.122], [7.771, 0.624, 20.812], [7.738, 9.169, 24.547], [0.736, 9.17, 24.547], [9.801, 8.529, 19.296], [1.906, 3.124, 15.354], [2.711, 6.875, 20.447], [2.488, 8.022, 24.123], [4.24, 9.167, 24.546], [0.739, 3.92, 24.549], [10.437, 3.076, 17.428], [7.739, 1.477, 24.496], [7.708, 8.279, 20.875], [4.238, 1.476, 24.491], [2.489, 4.245, 22.733], [9.488, 1.523, 22.54], [5.989, 8.021, 24.119], [9.488, 8.021, 24.12], [0.782, 9.206, 14.588], [1.962, 5.524, 14.283], [0.851, 5.769, 16.996], [2.787, 5.699, 18.806], [10.238, 4.674, 14.211], [6.205, 0.356, 14.521], [4.488, 3.355, 17.085], [5.958, 10.349, 19.123], [7.728, 5.488, 14.379], [2.937, 1.91, 16.624], [8.752, 6.865, 16.483], [10.121, 2.439, 15.268], [10.119, 0.364, 14.376], [0.6, 4.43, 18.684], [0.739, 8.559, 16.946], [2.468, 0.46, 18.83], [6.225, 2.954, 19.194], [4.323, 4.599, 13.529], [6.395, 7.536, 15.607], [5.896, 9.378, 16.16], [9.516, 0.482, 18.766], [3.546, 5.824, 16.085], [5.664, 5.115, 15.518], [6.738, 1.865, 12.179]]}, "structure_after_r2SCAN": {"cell_angstrom": [10.5, 10.5, 30.0], "elements": "Si Si Si Si O Si O O O O O O O O Si O Si O O O O Si Si O Si O Si Si O Si O Si O O Si O O Si Si O Si O O O Si O Si O O O O O O O O Si O O O Si O O O O O O Si O O O Si O O O O Hf Hf Hf O O Hf O Hf O Hf O O Hf O O Hf Hf O O Hf Hf O O Hf Hf O O O O Hf O O Hf O Hf O O Hf O O O O O O O Hf O O O O Hf Hf O O O O O Hf Hf O O O O O O O O Hf Hf Pa La O O O O O O O Pa La La O Pa O O O O O Pa O O La O", "tags": "101101010100101010011001100100000010100100011100110111110010110101011110122222222111122111122121111111221112212121212212111211212211122212122222111111111111111111111111", "positions_angstrom": [[6.292, 0.577, 12.877], [0.029, 0.477, 6.442], [3.74, 3.63, 12.508], [1.472, 1.074, 10.132], [0.359, 4.674, 5.802], [8.222, 2.589, 11.593], [9.82, 3.483, 7.824], [9.167, 1.26, 11.647], [0.684, 6.24, 8.012], [7.338, 9.962, 12.338], [0.181, 1.954, 5.79], [3.672, 9.9, 8.094], [10.35, 7.536, 10.208], [10.15, 7.222, 5.813], [4.213, 4.098, 9.642], [7.643, 7.976, 5.891], [10.303, 6.158, 9.364], [6.54, 6.491, 7.689], [8.519, 3.264, 5.522], [6.382, 10.264, 8.103], [1.106, 7.428, 12.666], [5.299, 6.483, 8.701], [2.772, 0.63, 7.492], [7.772, 10.319, 17.02], [8.722, 10.197, 11.574], [7.267, 3.893, 7.744], [9.726, 9.904, 8.962], [1.474, 3.988, 10.677], [4.418, 3.445, 8.193], [9.18, 8.419, 6.318], [9.658, 9.838, 5.642], [4.358, 3.107, 6.623], [4.987, 6.878, 5.611], [2.139, 1.494, 8.72], [8.858, 5.25, 13.267], [1.559, 10.446, 6.65], [3.636, 2.204, 13.258], [0.732, 6.16, 6.382], [6.57, 6.749, 6.101], [5.159, 8.031, 9.254], [3.713, 6.039, 6.273], [9.44, 8.628, 7.937], [3.912, 6.239, 7.877], [4.438, 3.316, 11.055], [5.168, 9.468, 8.52], [2.164, 7.984, 14.999], [8.556, 4.02, 8.699], [9.779, 0.637, 7.886], [9.658, 8.223, 14.628], [9.138, 6.455, 12.21], [2.232, 6.563, 5.88], [0.836, 2.507, 10.568], [5.251, 5.359, 9.836], [9.834, 9.166, 12.16], [8.208, 3.189, 10.073], [10.253, 7.586, 11.85], [7.074, 5.351, 5.451], [8.817, 5.601, 9.022], [8.822, 3.739, 12.577], [9.993, 3.36, 6.213], [0.326, 5.056, 10.448], [2.519, 0.677, 11.282], [3.708, 4.437, 5.925], [0.56, 10.256, 9.863], [3.584, 1.677, 6.534], [2.171, 4.121, 12.16], [7.146, 3.866, 6.119], [2.625, 4.404, 9.631], [4.862, 10.685, 12.204], [8.516, 9.855, 10.01], [3.391, 0.699, 12.649], [5.812, 2.971, 5.889], [2.03, 8.968, 19.094], [0.657, 7.4, 24.415], [7.66, 7.399, 24.408], [4.16, 0.78, 22.937], [5.909, 3.445, 24.038], [7.659, 0.782, 22.939], [5.909, 4.916, 22.645], [9.411, 7.444, 22.452], [9.408, 3.444, 24.044], [2.409, 3.597, 18.517], [4.02, 10.162, 18.878], [0.75, 3.549, 20.442], [0.644, 10.393, 18.266], [5.91, 7.443, 22.452], [9.41, 4.916, 22.654], [4.239, 4.736, 18.891], [6.332, 8.806, 18.5], [4.193, 6.233, 20.825], [7.794, 10.234, 19.076], [7.66, 6.03, 22.934], [7.655, 4.592, 24.465], [0.646, 6.628, 20.649], [0.66, 6.032, 22.94], [7.51, 5.078, 18.808], [1.097, 1.266, 16.636], [5.724, 6.185, 18.725], [2.392, 7.626, 16.961], [2.355, 2.318, 20.323], [4.265, 8.758, 20.352], [4.057, 3.45, 20.46], [2.406, 2.196, 22.455], [2.408, 10.168, 22.654], [9.584, 2.253, 20.354], [0.721, 0.976, 20.8], [4.014, 8.812, 17.33], [0.657, 0.782, 22.94], [5.911, 2.193, 22.454], [5.942, 7.622, 20.199], [2.405, 7.447, 22.456], [7.526, 5.018, 16.869], [4.159, 6.031, 22.936], [7.592, 6.268, 20.73], [4.161, 7.397, 24.41], [2.653, 10.428, 13.826], [9.408, 10.167, 22.648], [4.16, 4.59, 24.463], [4.044, 0.949, 20.807], [5.91, 10.165, 22.648], [5.74, 2.132, 20.382], [4.372, 0.766, 16.914], [8.921, 3.941, 19.628], [0.658, 2.15, 24.415], [9.151, 6.447, 18.651], [9.242, 7.586, 20.332], [2.409, 3.444, 24.04], [7.708, 1.248, 20.739], [7.658, 9.841, 24.465], [0.656, 9.842, 24.466], [9.666, 9.135, 19.15], [1.872, 3.459, 15.29], [2.602, 7.495, 20.368], [2.408, 8.695, 24.042], [4.16, 9.839, 24.464], [0.659, 4.593, 24.468], [10.301, 3.741, 17.356], [7.659, 2.15, 24.414], [7.623, 8.84, 20.646], [4.158, 2.148, 24.409], [2.409, 4.917, 22.651], [9.408, 2.196, 22.458], [5.909, 8.693, 24.038], [9.408, 8.694, 24.038], [0.734, 9.468, 14.4], [1.963, 5.777, 14.233], [0.754, 6.278, 16.929], [2.67, 6.252, 18.762], [10.089, 5.096, 14.347], [6.162, 0.422, 14.477], [4.5, 3.8, 17.075], [5.861, 11.197, 19.021], [7.548, 5.556, 14.112], [2.948, 2.332, 16.611], [8.941, 6.814, 16.109], [10.082, 2.71, 15.266], [10.17, 0.702, 14.271], [0.546, 4.989, 18.647], [0.783, 9.142, 16.764], [2.465, 0.997, 18.727], [6.162, 3.655, 19.226], [4.255, 4.751, 13.514], [6.54, 7.791, 15.727], [5.977, 9.635, 16.295], [9.486, 1.114, 18.703], [3.498, 6.196, 16.095], [5.614, 5.482, 15.464], [6.822, 2.042, 12.286]]}, "run_times": ["melt and quench of 2 cells with the learned potential PET-MAD, 64 runs (168 atoms): 1,933 to 6,230 s each on 4 vCPUs (AMD EPYC, Intel Xeon).", "r²SCAN relaxation, 128 runs (168 atoms): 371 to 2,107 s each on 16 vCPUs (AMD EPYC, Intel Xeon).", "HSE06 single point, 4 runs (168 atoms): 621 to 896 s each on 16 vCPUs (AMD EPYC, Intel Xeon)."]}